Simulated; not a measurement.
{"formula": "Ti4Mo2Ga3C3", "space_group": "C2/c", "property": "electric field gradients and quadrupole couplings", "method": {"name": "r²SCAN", "program": "dft", "known_error": "In our tests on 74 crystals, 83 quadrupole couplings of various elements lay typically 10% from the measured ones, and within 25% four times in five, though small ones can be far off."}, "notes": ["The gradients are for atoms at rest. Vzz is the tensor's principal value of largest size. A coupling is the size of eQVzz/h, for the isotope's tabulated quadrupole moment Q (Stone, IAEA, INDC(NDS)-0833, 2021). A site's number counts its element's sites in the structure's order."], "caution": "Some of these results are doubtful; see the notes after them.", "values": {"sites": {"Ti1": {"Vzz_1e21_V_per_m2": 1.2, "asymmetry": 0.82, "isotope": "49Ti", "quadrupole_coupling_size_MHz": 7.19, "highest_NQR_line_MHz": 1.43}, "Ti2": {"Vzz_1e21_V_per_m2": 1.22, "asymmetry": 0.57, "isotope": "49Ti", "quadrupole_coupling_size_MHz": 7.3, "highest_NQR_line_MHz": 1.51}, "Mo": {"Vzz_1e21_V_per_m2": 1.94, "asymmetry": 0.53, "isotope": "95Mo", "quadrupole_coupling_size_MHz": 1.03, "highest_NQR_line_MHz": 0.295}, "Ga1": {"Vzz_1e21_V_per_m2": -14.0, "asymmetry": 0.21, "Vzz_axis": "at 37° to its shortest bond (to Mo)", "isotope": "69Ga", "quadrupole_coupling_size_MHz": 57.9, "highest_NQR_line_MHz": 29.2}, "Ga2": {"Vzz_1e21_V_per_m2": -14.0, "asymmetry": 0.19, "Vzz_axis": "at 36° to its shortest bond (to Mo)", "isotope": "69Ga", "quadrupole_coupling_size_MHz": 57.9, "highest_NQR_line_MHz": 29.1}, "C1": {"Vzz_1e21_V_per_m2": 0.54, "asymmetry": 0.99}, "C2": {"Vzz_1e21_V_per_m2": 0.31, "asymmetry": 0.4}}}, "structure": {"cell": {"a": 9.111, "b": 5.277, "c": 13.636, "beta": 102.82}, "sites": [["Ti", "8f", 0.1128, 0.081, 0.09], ["Ti", "8f", 0.2191, 0.0851, 0.41], ["Mo", "8f", 0.058, 0.4149, 0.9166], ["Ga", "4e", 0, 0.8972, 0.25], ["Ga", "8f", 0.1576, 0.4263, 0.2495], ["C", "4c", 0.25, 0.25, 0], ["C", "8f", 0.0848, 0.2457, 0.5]], "relaxed_in": "r²SCAN", "starting_structure": "a calculated one from the Open Quantum Materials Database"}, "ground_state": {"method": "r²SCAN", "program": "dft", "energy_above_hull_meV_per_atom": 5, "magnetic_order": "none"}, "notes_on_the_results": {"notes": ["By Löwdin's projections, Ga1's p orbital along the axis of Vzz holds 1.03 electrons, and the two across it 0.66 each on average; Ga2's p orbital along the axis of Vzz holds 1.03 electrons, and the two across it 0.66 each on average. These counts move charge from anions to cations, so they compare only between sites with like neighbours, and to about 0.03 electron. In our tests such counts followed large changes of a gradient, but not always those of about 10%.", "At Ti1, Ti2, Mo, C1 and C2, a coarser mesh of k-points may change the gradient by up to a quarter, or by 0.04 × 10²¹ V/m² where it is small.", "Where the asymmetry is near 1, Vzz's sign and axis say little."]}, "run_times": {"this_property": ["r²SCAN single point with electric field gradients, 2 runs (24 atoms): 28 s (300 k-points) and 43 s (576 k-points) on 16 vCPUs (AMD EPYC).", "r²SCAN single point (24 atoms, 300 k-points): 33 s on 16 vCPUs (AMD EPYC).", "Together these used 28 vCPU-minutes."]}}